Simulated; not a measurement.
{"formula": "NaSi3BO8", "space_group": "P-1", "property": "relaxed structure and ground state", "method": {"name": "PBE", "program": "dft", "in_general": "The crystal is relaxed with density functional theory in a plane-wave PAW code, using PBE, a GGA functional, with spin. DFT starts from a learned potential's guess (PET-MAD or PET-OMat) where that lies near the starting structure, and from the starting structure too where the guess goes far. A few collinear magnetic orders are tried wherever a moment survives, and the relaxation keeps the starting symmetry unless such an order lowers it. All this is at 0 K, for perfectly ordered crystals, without zero-point energy, spin–orbit coupling, a Hubbard U or long-range dispersion forces."}, "structure": {"cell": {"a": 6.891, "b": 7.296, "c": 7.54, "alpha": 114.87, "beta": 100.93, "gamma": 106.82}, "sites": [["Na", "2i", 0.1319, 0.2639, 0.2506], ["Si", "2i", 0.2098, 0.8174, 0.1979], ["Si", "2i", 0.3223, 0.808, 0.6019], ["Si", "2i", 0.3561, 0.5558, 0.825], ["B", "2i", 0.223, 0.177, 0.8503], ["O", "2i", 0.0051, 0.1442, 0.8701], ["O", "2i", 0.2091, 0.7095, 0.35], ["O", "2i", 0.2121, 0.9487, 0.7415], ["O", "2i", 0.2344, 0.6567, 0.9839], ["O", "2i", 0.2744, 0.2914, 0.7359], ["O", "2i", 0.2768, 0.5802, 0.6162], ["O", "2i", 0.3815, 0.3038, 0.0693], ["O", "2i", 0.415, 0.0616, 0.325]], "relaxed_in": "PBE", "starting_structure": "a measured one from the Crystallography Open Database", "before_relaxation": {"space_group": "P-1", "cell": {"a": 6.808, "b": 7.206, "c": 7.439, "alpha": 115.3, "beta": 100.71, "gamma": 106.94}, "sites": [["Na", "2i", 0.133, 0.2657, 0.2507], ["Si", "2i", 0.2097, 0.8155, 0.1962], ["Si", "2i", 0.3203, 0.8046, 0.601], ["Si", "2i", 0.3544, 0.5492, 0.8202], ["B", "2i", 0.2215, 0.1737, 0.8505], ["O", "2i", 0.0037, 0.144, 0.8714], ["O", "2i", 0.206, 0.7088, 0.3492], ["O", "2i", 0.2116, 0.9438, 0.746], ["O", "2i", 0.2336, 0.651, 0.9812], ["O", "2i", 0.2733, 0.2833, 0.7303], ["O", "2i", 0.2757, 0.5744, 0.6118], ["O", "2i", 0.3829, 0.309, 0.0718], ["O", "2i", 0.4171, 0.0601, 0.3241]]}}, "values": {"volume_Å3_per_atom": 11.82, "density_g_per_cm3": 2.66, "formation_energy_eV_per_atom": -2.628, "band_gap_eV": 5.09, "least_direct_gap_eV": 5.19, "magnetic_order": "none"}, "measured": ["Measured at an unlisted temperature: a = 6.808 Å, b = 7.206 Å, c = 7.439 Å, α = 115.30°, β = 100.71° and γ = 106.94° (Fleet, American Mineralogist 77, 76, 1992; COD 9001401). The relaxed volume is 4.3% larger. In the measured cell, the relaxed fractional coordinates put every atom within 0.06 Å of its measured place."], "notes_on_the_results": {"notes": ["Relaxed NaSi₃BO₈: space group P-1, 26 atoms in the primitive cell, 11.82 Å³ per atom, 2.66 g/cm³", "Neighbours: Na has 8 O (5 at 2.42 to 2.52 and 3 at 2.87 to 3.14 Å) [2 more O at 3.49 to 3.51 Å]. Si1, Si2 and Si3 have 4 O at 1.61 to 1.67 Å [SiO₄ tetrahedron, angles 103 to 115°]. B has 4 O (1 at 1.46, 2 at 1.49 and 1 at 1.50 Å). O1 has 1 B at 1.50 Å, 1 Si at 1.61 Å (B–O–Si 143°) and 2 Na at 2.50 and 2.52 Å. O2, O4 and O8 have 2 Si at 1.62 to 1.64 Å (135 to 158° apart) and 1 Na at 2.87 to 3.14 Å. O3 and O7 have 1 B at 1.49 Å, 1 Si at 1.61 to 1.63 Å (B–O–Si 134 to 142°) and 1 Na at 2.42 to 2.46 Å. O5 has 1 B at 1.46 Å and 1 Si at 1.62 Å (B–O–Si 127°). O6 has 2 Si at 1.65 and 1.67 Å (129° apart) and 1 Na at 2.49 Å. The shortest Si–Si distance is 3.00 Å, Na–B 3.04 Å, Na–Si 3.33 Å and Na–Na 3.68 Å.", "Formation energy: −2.628 eV per atom, from bcc Na (space group Im-3m), Si (space group Fd-3m), α-rhombohedral B (space group R-3m) and O₂ molecules.", "Magnetism: no moments survive from a start with parallel spins.", "Band gap (PBE): 5.09 eV, indirect, from the zone-boundary point k = (0.5, −0.5, 0) to Γ. The least direct gap is 5.19 eV, at Γ. Here k is in the reciprocal axes of the conventional cell."]}, "run_times": {"this_calculation": ["The learned potential PET-MAD, first guess at the structure, which DFT may not use (26 atoms): 19 s on 4 vCPUs (Intel Xeon).", "PBE single point, 2 runs (26 atoms): 14 s (36 k-points, spin-polarised) and 23 s (150 k-points) on 16 vCPUs (Intel Xeon).", "PBE relaxation (26 atoms, 36 k-points, 6 steps): 6 s on 16 vCPUs (Intel Xeon).", "PBE single point with band energies, 2 runs (26 atoms, 36 k-points): 6 s (bands at 29 k-points) and 13 s (bands at 155 k-points) on 16 vCPUs.", "Together these used 18 vCPU-minutes."]}}